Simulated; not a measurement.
{"formula": "Mg2Ru5GeSi2", "space_group": "P4/mbm", "property": "Bader charges", "method": {"name": "r²SCAN, with Bader's analysis of the density", "program": "our DFT code", "known_error": "In our tests on over 100 crystals, our DFT code's and VASP's mean charges of an element differed by 0.01 e in the median, and by about 0.3 e at most, in perchlorates, where our DFT code's match a calculation with all the electrons."}, "notes": ["Sites are numbered by element in the order of the structure's list, and are given only where an element's atoms differ by 0.05 e or more.", "A Bader charge is not an oxidation state: in a salt it's usually smaller, and in an alloy it also counts how the atoms share the space.", "Our own script averages the atoms' charges, and gives any maximum of the density on a bond between two like atoms of a non-metal or metalloid to those atoms.", "Electrons between the atoms, as in an electride, count as an atom's unless the density has a maximum there."], "caution": "The crystal's structure or ground state is in some doubt; see the notes after the results.", "values": {"mean_charges_e": {"Mg": 1.63, "Ru": -0.95, "Ge": 0.19, "Si": 0.65}, "charges_of_unlike_sites_e": {"Ru1": -1.37, "Ru2": -0.85}, "mean_basin_volumes_Å3": {"Mg": 5.6, "Ru": 19.8, "Ge": 13.0, "Si": 10.7}}, "structure": {"cell": {"a": 9.664, "c": 3.099}, "sites": [["Mg", "4g", 0.1689, 0.6689, 0], ["Ru", "2c", 0, 0.5, 0.5], ["Ru", "8j", 0.0732, 0.1957, 0.5], ["Ge", "2a", 0, 0, 0], ["Si", "4g", 0.3695, 0.8695, 0]], "relaxed_in": "r²SCAN", "starting_structure": "a calculated one from the Alexandria database"}, "ground_state": {"method": "r²SCAN", "program": "our DFT code", "energy_above_hull_meV_per_atom": 53, "magnetic_order": "antiferromagnetic", "kind_of_order_is_decided_in_this_method": false}, "notes_on_the_results": {"notes": ["The remaining notes are on the crystal's structure and ground state.", "The magnetic order is undecided, since the lowest states are too close to rank with confidence. DFT often gives a metal weak moments that the real one lacks, so this one's may not be real."]}, "run_times": {"this_property": ["Our DFT code, r²SCAN single point with Bader charges (40 atoms, 160 k-points, spin-polarised): 4.0 min on 16 vCPUs (Intel Xeon)."]}}